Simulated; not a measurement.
{"formula": "Bi", "space_group": "Cmcm", "property": "optical response and colour of a metal", "method": {"name": "r²SCAN+rVV10", "program": "dft", "known_error": "In our tests on 21 metals, its reflectance near 633 nm missed the measured one by 4 percentage points in the median, but by 19 to 28 in copper, TiN and AuAl₂, and in an earlier test by 38 in VN."}, "notes": ["The spectrum is that of independent particles, without local fields or spin–orbit coupling. The free electrons' damping isn't calculated, but taken as 0.1 eV. The transitions between bands are smeared by 0.1 eV, and their lifetimes, which would smooth peaks and dips, are left out.", "Local fields would change ε most for light polarised perpendicular to its layers.", "The lowest plasmon is taken as the first energy at which ε₁ rises through zero with an ε₂ under 2, or under 5 if that zero is sharp. The strongest peak of energy loss can lie far higher. Over 8 eV ε₁ often grazes zero, so the plasmon can be many eV wide, and another zero could have counted. Its energy hasn't been tested against measurement."], "caution": "The crystal's structure or ground state is in some doubt; see the notes after the results.", "structure": {"cell": {"a": 4.546, "b": 12.866, "c": 4.603}, "sites": [["Bi", "4c", 0, 0.1166, 0.25], ["Bi", "4c", 0, 0.354, 0.25]], "relaxed_in": "r²SCAN+rVV10", "starting_structure": "a calculated one from the Open Quantum Materials Database"}, "values": {"unscreened_plasma_energy_of_free_electrons_eV": 6.93, "least_unscreened_plasma_energy_over_polarisations_eV": 3.0, "polarisation_of_plasmon_and_onset": "along c", "lowest_plasmon_eV": 13.95, "interband_onset_eV": null, "reflectance_percent": {"450 nm": 76, "550 nm": 79, "633 nm": 80, "650 nm": 80}, "permittivity_at_633_nm": {"ε1": -18, "ε2": 12}, "interband_ε2": {"0.5 eV": 107, "0.75 eV": 54, "1 eV": 33, "1.25 eV": 21, "1.5 eV": 15, "2 eV": 11, "3 eV": 9.8, "5 eV": 2.5}, "plasmonic_quality_−ε1/ε2_at_633_nm": 1.5, "colour_CIELAB": {"L*": 91, "a*": 0, "b*": 2, "C*": 2}, "sunlight_absorbed_by_an_opaque_piece_percent": 20, "daylight_through_a_10_nm_film_percent": 22, "width_of_hyperbolic_range_eV": 0.0, "absorption_of_a_small_sphere_in_water_um2_per_um3": {"400 to 700 nm": 8.3, "700 to 1350 nm": 1.9}, "mean_interband_ε2_from_800_to_2500_nm": 39}, "ground_state": {"method": "r²SCAN+rVV10", "program": "dft", "energy_above_hull_meV_per_atom": 75, "magnetic_order": "none"}, "notes_on_the_results": {"notes": ["A reflectance is a flat surface's at normal incidence, and the colour is that of its mirror reflection in daylight. They and ε are means over polarisations. The film is free-standing, and the sunlight is AM1.5G. The sphere is far smaller than the wavelength, and a value for a range is a mean over photon energy.", "The crystal is so anisotropic that the film is calculated from the whole tensor of ε, and not from its mean. The film's value is the daylight that passes through flat grains which are much wider than the wavelength, averaged over all their orientations, for unpolarised light that falls face on. A single crystal 10 nm thick would pass 20 to 28%, depending on its orientation. A film whose grains are far smaller than its thickness would pass 23%, by Bruggeman's effective medium. We haven't tested either model of the grains against a measured film, and grains of a size between them can give a value outside both.", "The free electrons' plasma energy is 6.93 eV (7.9 along a, 3.0 along b and 8.5 along c). The plasmon is given for light polarised along c, where the crystal conducts best. With the transitions between bands, the lowest plasmon lies at 13.95 eV, where that polarisation's ε₁ rises through zero and ε₂, with the free electrons' part, is 0.51.", "Up to 8 eV, the mean ε₂ of the transitions between bands has local peaks of 12 at 3.3 eV and 3.8 at 6.7 eV. For light polarised along c, the ε₂ of the transitions between bands is already over 1 at 0.3 eV, the lowest energy that is looked at, so no onset is given. A clear window, in which it stays under 1 just above the plasmon, is looked for only where the plasmon lies under 5 eV.", "At 633 nm, by axis, ε is −29 + 5.6i along a, 7.7 + 24i along b and −31 + 5.9i along c. Depending on the polarisation, it reflects 94% along a, 52% along b and 94% along c, a contrast of 41 points by the unrounded values.", "Between 0.5 and 5 eV, a small sphere of it in water absorbs with its most prominent peak at 4.91 eV, where its cross-section for each volume is 197 μm² per μm³ and ε is −3.4 + 1.9i for the polarisation that absorbs most. The sphere's plasmon needs ε₁ near −3.5 and a small ε₂.", "From 1.51 eV to 3.22 eV, ε₁ is negative for one polarisation and positive for another, and that is the widest of several such stretches. But to count as hyperbolic it has to be larger in size than ε₂ in both, and no such range is 0.05 eV wide. Within that stretch it comes nearest at 1.84 eV, where ε is −34 + 6.1i along a, 8.1 + 21i along b and −36 + 6.8i along c.", "The remaining notes are on the crystal's structure and ground state.", "Another structure of this formula, a measured one (COD 9009658) in space group R-3m, lies 75 meV per atom below the crystal."]}, "run_times": {"this_property": ["r²SCAN+rVV10 single point with independent-particle optics (4 atoms, 480 k-points, 240-point k-mesh for the optics, 69 bands, k·p interpolation between the k-points): 67 s on 4 vCPUs (Intel Xeon)."]}}